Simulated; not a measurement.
{"step": "SiHCl3* → SiCl3* + H*", "covered_by": "F*, 18 in the cell, or 14.5 a nm²", "face": "tetragonal WSi₂(112)", "about": "Part of a network of reactions for the thermal atomic layer deposition of WSi2 on itself. The slab was cut from the crystal at rev-vdW-DF2's lattice (a = 3.226, c = 7.858 Å), and is 8.4 Å thick, with its lowest 57% of atoms held and Si outermost. In rev-vdW-DF2 it had the lowest surface energy of 19 endings of 9 low-index faces that aren't polar, each in its smallest cell, at chemical potentials midway between those of the film's equilibria with its two neighbouring solids. In rev-vdW-DF2's tests of this slab with Cl, CO and an adatom, a finer k-mesh than the energies' moved an energy of adsorption by up to 0.005 eV (0.3%), a wider cell (where the site was the same) by 0.04 eV (2.4%), and more held layers by 0.09 eV (5.5%), where the percentages are of those energies' mean size. Its outer atoms shift off their symmetric places, in patterns that lie within 0.02 eV a cell of one another. The film is taken to be this form of the crystal, though it may grow in another, or be amorphous.", "method": "Plane-wave PAW DFT in our DFT code. rev-vdW-DF2 made the structures and vibrations, from starts that learned potentials proposed, and r²SCAN+rVV10, optB88-vdW and RPBE are single points on those structures. optB88-vdW is close kin to rev-vdW-DF2, so their agreement shows little. RPBE has no dispersion, so it binds large fragments too weakly, to the slab and to each other. A star marks what is adsorbed. Energies are electronic, with no zero-point energy unless they say so. PET-MAD ran with D3 dispersion. The slab is W24Si60, with its lowest 48 atoms held, in a cell of 1.24 nm² by 25 Å, with a dipole correction. Its k-mesh is 2×2 shifted for structures and 3×3 for energies, which are extrapolated from a Gaussian smearing of 0.2 eV. Each energy had a search for lower electronic states. rev-vdW-DF2's also tested for a magnet, and the other methods have spin only where it found one. In a bond or a structure the slab's atoms are marked (s) and the layer's (l), and z is from the slab's highest atom under the layer alone. Atoms count as bonded within 1.22 times the sum of their covalent radii plus 0.1 Å, and hollows of different stacking aren't told apart. Wavenumbers are with the slab held still, so by the reduced mass the stretch of a bond to one of its atoms is too low, by up to about half where that atom is much the lighter. The layer is held still too, so the stretch of a heavy atom's bond to one of its light atoms can be several times too low. The layer's copies are spectators, and whatever the equation names is added to them. Every structure has that same count, which stay whole on the slab but are arranged anew, and its energy is taken against the layer alone, as its own search arranged it, which needn't be the lowest way. What is added can squeeze the spectators into the rest of a small cell, which can cost more than on a wide face at this coverage. Only a metal atom that is added, bare or in a complex, may bond to spectators, and not if one of its ligands is their like. Any other bond to one counts as another species, and so as another step. Whether such a layer would form, or last at a process's temperature, isn't tested here. Each reactant and product is at its lowest found, in a cell of its own with the whole layer. But SiHCl3* was sought by landing the free molecule, so a lower form may lie behind a barrier. A path may pass through such a form, and the values still count from the given one.", "the_layer_alone_in_rev-vdW-DF2": {"copies_by_their_bonds": {"F to 1 Si": 12, "F to 1 Si and 1 W": 4, "F to 2 Si": 2}, "it_rebuilds_the_face": "It moves atoms of the slab by up to about 1.5 Å."}, "search": "The learned potential PET-MAD began 18 scans and 40 guesses with the bonds half made, tried tops in 112 further arrangements of the spectators, and refined the lowest. DFT tried 2 of its lowest paths, and a lower one may exist. Moves between sites, of the spectators too, are taken to be faster than the step.", "known_errors": ["Against 15 barriers of small molecules on Ru, Rh, Ir and NiAl, derived from measurements (three are those of functionals that match molecular beams, one of them RPBE), the mean absolute error was 0.41 eV (46% of the mean size) in rev-vdW-DF2, 0.50 (55%) in r²SCAN+rVV10, 0.35 (39%) in optB88-vdW and 0.16 (18%) in RPBE. On average rev-vdW-DF2 put the 7 from the gas 0.56 eV (77%) too low, the 5 splittings on the surface 0.29 eV (31%) too low and the 3 recombinations 0.28 eV (22%) too high. In rev-vdW-DF2, 29 differences between them of over 0.2 eV (0.87 on average) were 58% off, and 86% had the right sign. So rev-vdW-DF2 missed our pass mark (0.2 eV and 25%, with differences under 50% off and 85% right in sign). RPBE met it. Trends between faces are barely tested. No measured case had a halogen, a precursor or a large ligand, or was on Mo or a silicide.", "That check is of clean faces. Among spectators only two values were checked, water's binding among O on Ru and CO's barrier to burning among O on Rh (with 0.44 of a layer, against the measured 0.5), and the mean absolute error was 0.18 eV (20% of the mean size) in rev-vdW-DF2, 0.33 (37%) in r²SCAN+rVV10, 0.18 (21%) in optB88-vdW and 0.27 (30%) in RPBE. These are too few for a pass.", "A lower arrangement may exist. A fragment that is no step's reactant has seldom had such a start.", "Of 161 random states and tops on covered faces, a search twice as long from another seed found one lower by over 0.1 eV for 29 (18%), by 1.12 eV at most, and only a higher one for 25. It found one for 1 of the 2 that had none.", "In 14 random cases with no spin in the narrower cells, VASP's r²SCAN+rVV10 gave the saddles' heights over their two ends within 0.008 eV of this program's on average (1.0% of their mean size), and 0.04 eV at worst."], "outcome": "The top is a saddle that was converged on DFT's forces, with a negative curvature along its mode. DFT relaxations from its two sides gave the structures before and after it. Those could stop at 0.05 eV/Å, so either may be a shelf and no true minimum.", "top_above_the_reactants_eV": {"covered": {"rev-vdW-DF2": 1.75, "r²SCAN+rVV10": 1.68, "optB88-vdW": 1.79, "RPBE": 2.07, "range": "0.39 eV, 21% of their mean size (0.11 eV without RPBE)"}, "clean": {"rev-vdW-DF2": 0.46, "r²SCAN+rVV10": 0.52, "optB88-vdW": 0.51, "RPBE": 0.64}}, "top_above_the_free_molecule_eV": {"covered": {"rev-vdW-DF2": 1.36, "r²SCAN+rVV10": 1.25, "optB88-vdW": 1.23, "RPBE": 2.33, "range": "1.10 eV, 71% of their mean size (0.13 eV without RPBE)", "signs": "agree"}, "clean": {"rev-vdW-DF2": 0.06, "r²SCAN+rVV10": 0.11, "optB88-vdW": 0.01, "RPBE": 0.86}}, "rates": {"about": "By transition-state theory, at kT/h over the highest in free energy of the top and the two sides, with no tunnelling, diffusion or count of equivalent paths. Where two fragments meet, a constant is per site, and is to be multiplied by both coverages. The adsorbate's atoms vibrate harmonically on a rigid slab, with imaginary modes and those under 50 cm⁻¹ raised to that, which understates the entropy of what is loosely bound. They leave out the layer's own vibrations and the entropy of its arrangements. The products apart have no energy here, so no rise to them is counted.", "°C": [200, 300, 400], "forward": {"rev-vdW-DF2_zero_point_change_to_the_top_eV": -0.1, "rev-vdW-DF2_prefactor_over_the_top_at_300_°C_per_s": "5.0e+12", "log10_rate_constant_per_s": {"rev-vdW-DF2": [-4.9, -1.8, 0.4], "r²SCAN+rVV10": [-4.2, -1.2, 0.9], "optB88-vdW": [-5.3, -2.1, 0.2], "RPBE": [-8.3, -4.6, -2.0], "range": [4.1, 3.4, 2.9], "range_without_RPBE": [1.1, 0.9, 0.7]}}, "from_the_gas": {"about": "Of an ideal gas that is trapped at every collision, and then either leaves or takes this step, on 15 sites a nm². It assumes a free way to where the path begins, which may be a ready hole in the layer, so the real chance may be orders of magnitude lower.", "collisions_per_site_and_s_at_10_Pa": [6900.0, 6300.0, 5800.0], "log10_chance_per_collision_if_the_way_in_is_free": {"rev-vdW-DF2": [-17.4, -14.8, -12.9], "r²SCAN+rVV10": [-16.1, -13.7, -12.0], "optB88-vdW": [-16.0, -13.6, -11.9], "RPBE": [-27.7, -23.3, -20.1], "range": [11.7, 9.7, 8.2], "range_without_RPBE": [1.4, 1.2, 1.0]}}}, "in_rev-vdW-DF2": {"apart": {"SiHCl3*": "it lies clear of the slab", "H*": "H to 1 Si and 1 W"}, "along_the_path": {"before": {"eV_against_the_top_on_the_structures_mesh": -1.73, "parting_Si2–H3_Å": 1.49, "bonded": "no bond to the slab"}, "top": {"eV_against_the_top_on_the_structures_mesh": 0.0, "parting_Si2–H3_Å": 2.45, "bonded": "H to 1 Si"}, "after": {"eV_against_the_top_on_the_structures_mesh": -0.34, "parting_Si2–H3_Å": 3.52, "bonded": "H to 1 Si and 1 W"}}, "at_the_top": {"bonds_to_the_slab_Å": {"H3–Si(s)": [1.59]}, "own_bonds_Å": {"Cl1–Si2": 2.05, "Si2–Cl4": 2.05, "Si2–Cl5": 2.03}, "bader_charge_e": -0.23, "bader_charges_e": {"Cl1": -0.67, "Si2": 2.25, "H3": -0.48, "Cl4": -0.67, "Cl5": -0.66}, "work_function_eV": {"the_layer_alone": 6.46, "with_it": 6.1}, "moment_of_the_cell_μB": 0.93, "wavenumbers_cm-1": "819i 23 43 54 62 75 80 160 171 222 417 567 571 596 1478", "to_the_nearest_spectators_Å": ["Si2–F(l) 2.79", "Cl5–F(l) 3.03", "Cl4–F(l) 3.16"], "structure_Å": "Cl1 0.00 0.00 2.64; Si2 1.88 -0.62 2.10; H3 1.80 -0.32 -0.33; Cl4 2.09 -2.62 2.47; Cl5 3.28 0.42 3.15; Si(s) 2.65 -0.82 -1.58; F(l) 1.77 1.79 0.69; F(l) 4.66 1.26 0.59; F(l) 2.48 -4.12 -0.28"}}, "notes": ["In RPBE the reactant lies above the free molecule at this structure, so barriers and rates from that state mean little there."], "doubts": ["Some of these results are doubtful; see the notes after them."], "notes_on_the_results": {"doubts": ["SiHCl3*, with the layer, moves an atom of the slab by about 1.41 Å, so it doesn't simply lie on the face as that was cut.", "H*, with the layer, moves an atom of the slab by about 1.73 Å, so it doesn't simply lie on the face as that was cut.", "The top, with the layer, moves an atom of the slab by about 1.52 Å, so it doesn't simply lie on the face as that was cut.", "The top is taken against the reactant's rearranged layer too.", "Past the top one product has yet to bond to the surface. DFT didn't follow the rest of the way, so the barrier may be too low."]}, "run_times": ["a search for a fragment's layers with the learned potential PET-MAD (113 atoms): 4,293 s on 16 vCPUs (AMD EPYC).", "anneals by molecular dynamics, and relaxations with a learned potential, and not DFT (102 atoms): 101 s on one shared H100.", "relaxations with a learned potential, and not DFT (102 atoms): 2 s on one shared H100.", "rev-vdW-DF2 relaxation of a slab in our DFT code, 5 runs (102 atoms): 96 to 160 s each on 16 vCPUs (AMD EPYC, Intel Xeon).", "rev-vdW-DF2 single point on a slab in our DFT code, with a search for lower electronic states, 5 runs (102 to 107 atoms): 21 to 694 s each on 16 vCPUs (AMD EPYC, Intel Xeon).", "a search for a fragment's poses with the learned potential PET-MAD (89 atoms): 519 s on 16 vCPUs (AMD EPYC).", "a search for a step's saddles with the learned potential PET-MAD, 2 runs (89 to 107 atoms): 657 to 3,166 s each on 16 vCPUs (AMD EPYC, Intel Xeon).", "a search for a fragment's poses among spectators with the learned potential PET-MAD (107 atoms): 1,095 s on 16 vCPUs (AMD EPYC).", "rev-vdW-DF2 search for a saddle and its ends in our DFT code, with the learned potential PET-MAD choosing the steps, 2 runs (107 atoms): 1,015 to 2,319 s each on 16 vCPUs (AMD EPYC, Intel Xeon).", "r²SCAN+rVV10 single point on a slab in our DFT code, with a search for lower electronic states, 2 runs (102 atoms): 161 to 190 s each on 16 vCPUs (AMD EPYC, Intel Xeon).", "optB88-vdW single point on a slab in our DFT code, with a search for lower electronic states, 2 runs (102 atoms): 45 to 65 s each on 16 vCPUs (AMD EPYC).", "RPBE single point on a slab in our DFT code, with a search for lower electronic states, 2 runs (102 atoms): 36 to 51 s each on 16 vCPUs (Intel Xeon).", "r²SCAN+rVV10 single point on a slab in our DFT code, with a search for lower electronic states, 2 runs (107 atoms): 431 to 858 s each on 32 vCPUs (AMD EPYC, Intel Xeon).", "optB88-vdW single point on a slab in our DFT code, with a search for lower electronic states, 2 runs (107 atoms): 126 to 190 s each on 32 vCPUs (AMD EPYC).", "RPBE single point on a slab in our DFT code, with a search for lower electronic states, 2 runs (107 atoms): 88 to 99 s each on 32 vCPUs (AMD EPYC).", "rev-vdW-DF2 force constants of an adsorbate by finite differences in our DFT code, 2 runs (107 atoms): 645 to 690 s each on 16 vCPUs (AMD EPYC, Intel Xeon).", "rev-vdW-DF2 single point on a slab in our DFT code, with a search for lower electronic states (107 atoms): 173 s on 32 vCPUs (AMD EPYC)."]}